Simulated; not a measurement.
{"formula": "ZrPt6Ga", "space_group": "P4/mmm", "property": "plasma frequency and Fermi velocity", "method": {"name": "r²SCAN", "program": "The DFT code and BoltzTraP2 26.3.1", "known_error": "In our tests on 28 metals, its plasma frequencies missed the measured ones by 13% in the median and were mostly too high, most of all in the magnets Fe and FeSn, at 1.7 and 2.6 times the measured."}, "notes": ["BoltzTraP2 interpolated the bands from 2556 irreducible k-points. The sums over the Fermi surface are at 300 K, without spin–orbit coupling. The plasma frequency is Drude's, unscreened. All electrons are taken to have one mean free path λ, which isn't calculated. Correlations that make electrons heavier are left out."], "values": {"plasma_frequency_eV": 3.64, "rms_fermi_velocity_1e5_m_per_s": 4.03, "resistivity_times_mean_free_path_1e-16_ohm_m2": 16.8, "lowest_plasma_frequency_eV": 3.61, "highest_plasma_frequency_eV": 3.71, "resistivity_times_mean_free_path_along_best_axis_1e-16_ohm_m2": 16.1, "resistivity_times_mean_free_path_along_worst_axis_1e-16_ohm_m2": 17.1}, "structure": {"cell": {"a": 3.982, "c": 7.879}, "sites": [["Zr", "1a", 0, 0, 0], ["Pt", "1c", 0.5, 0.5, 0], ["Pt", "1d", 0.5, 0.5, 0.5], ["Pt", "4i", 0, 0.5, 0.2541], ["Ga", "1b", 0, 0, 0.5]], "relaxed_in": "r²SCAN", "starting_structure": "a calculated one from the Alexandria database"}, "ground_state": {"method": "r²SCAN", "program": "dft", "energy_above_hull_meV_per_atom": 0, "magnetic_order": "none"}, "notes_on_the_results": {"notes": ["The plasma frequency is 3.61 eV in the ab plane and 3.71 along c, with a root mean square of 3.64. On their own k-mesh, these sums have 0.49 states per eV and atom at the Fermi level.", "The resistivity times λ is 17.1 × 10⁻¹⁶ Ω m² in the ab plane and 16.1 along c, with a harmonic mean of 16.8."]}, "run_times": {"this_property": ["r²SCAN single point with band energies, 2 runs (8 atoms, 384 k-points): 15 s (bands at 72 k-points) and 20 s (bands at 165 k-points) on 4 vCPUs (AMD EPYC).", "r²SCAN single point with band energies, 9 runs (8 atoms, 384 k-points): from 11 s (bands at 400 k-points) to 20 s (bands at 852 k-points) on 16 vCPUs (AMD EPYC), summing to 2.0 min.", "BoltzTraP2, band interpolation and Boltzmann transport, 5 runs (8 atoms, 8 bands): from 5 s (72 irreducible k-points) to 52 s (2,556 irreducible k-points) on 4 vCPUs (AMD EPYC), summing to 78 s.", "Together these used 40 vCPU-minutes."]}}